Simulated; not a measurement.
{"formula": "SrSb2S4", "space_group": "Cc", "property": "relaxed structure and formation energy", "method": {"name": "r²SCAN+rVV10", "program": "dft"}, "notes": ["A learned potential took the relaxation's first steps, and DFT finished it. No distortion of lower symmetry was looked for, except any that an order of spins or orbitals brings, so the crystal may be unstable against one.", "The values with spin–orbit coupling rest on a further run, with no atom moved. All the others leave it out.", "The hull is built from a list of measured and predicted phases of these elements, in the same method. Most of those were relaxed by a learned potential and then loosely by DFT, which in a few left the potential's cell as it was.", "A label such as Sb1 counts that element's sites, in the structure's order.", "The formation energy is relative to fcc Sr (ferromagnetic in r²SCAN+rVV10, unlike the real metal; the moments lower that metal by about 8 meV per Sr atom), rhombohedral Sb and orthorhombic S₈.", "The gap in r²SCAN+rVV10 is typically 20 to 30% too narrow, by our tests."], "structure": {"cell": {"a": 8.847, "b": 12.286, "c": 7.876, "beta": 123.42}, "sites": [["Sr", "4a", 0, 0.1253, 0], ["Sb", "4a", 0.0154, 0.4885, 0.2365], ["Sb", "4a", 0.3263, 0.2528, 0.8477], ["S", "4a", 0.1117, 0.2628, 0.3647], ["S", "4a", 0.2446, 0.0547, 0.7671], ["S", "4a", 0.2733, 0.4795, 0.087], ["S", "4a", 0.4119, 0.1942, 0.2023]], "relaxed_in": "r²SCAN+rVV10", "before_relaxation": {"source": "a calculated one from the Alexandria database", "space_group": "Cc", "cell": {"a": 9.03, "b": 12.518, "c": 7.995, "beta": 123.98}, "sites": [["Sr", "4a", 0, 0.1272, 0], ["Sb", "4a", 0.0248, 0.4946, 0.2366], ["Sb", "4a", 0.3228, 0.2453, 0.8334], ["S", "4a", 0.109, 0.2648, 0.3585], ["S", "4a", 0.2588, 0.0475, 0.7667], ["S", "4a", 0.2834, 0.4789, 0.0895], ["S", "4a", 0.4129, 0.1946, 0.1946]]}}, "values": {"formation_energy_eV_per_atom": -0.897, "energy_above_hull_meV_per_atom": 69, "cohesive_energy_eV_per_atom": 3.73, "band_gap_eV": 1.86, "gap_is_direct": false, "least_direct_gap_eV": 1.94, "density_g_per_cm3": 4.27, "volume_Å3_per_atom": 25.52, "magnetic_order": "none", "formation_energy_with_spin_orbit_eV_per_atom": -0.89, "band_gap_with_spin_orbit_eV": 1.79, "least_direct_gap_with_spin_orbit_eV": 1.87, "dimensions_of_bonding": 3, "is_polar": true, "nearest_neighbours_Å": {"Sb–S": 2.46, "Sr–S": 2.99}, "neighbours": {"Sr": "8 S at 2.99 to 3.63 Å", "Sb1": "6 S at 2.46 to 3.21 Å", "Sb2": "5 S (3 at 2.46 to 2.56 and 2 at 3.18 to 3.25 Å) [distorted SbS₃ trigonal pyramid; 1 more S at 3.54 Å]", "S1": "3 Sb (1 at 2.46, 1 at 2.91 and 1 at 3.18 Å) and 2 Sr at 2.99 and 3.29 Å", "S2": "3 Sb (1 at 2.52, 1 at 2.59 and 1 at 3.21 Å, the nearest two 94° apart) and 2 Sr at 3.00 and 3.63 Å", "S3": "2 Sb at 2.46 and 3.09 Å and 2 Sr at 3.01 and 3.04 Å", "S4": "3 Sb (1 at 2.56, 1 at 2.65 and 1 at 3.25 Å, the nearest two 105° apart) and 2 Sr at 3.00 and 3.18 Å"}, "shortest_distances_of_other_pairs_Å": {"Sb–Sb": 3.74, "Sr–Sb": 3.85}, "lowest_mixture_of_other_formulas": [{"formula": "Sr3Sb4S9", "space_group": "Pna2_1", "share_of_atoms": 0.762, "formation_energy_eV_per_atom": -1.166, "structure_is_from": "the Materials Project"}, {"formula": "Sb2S3", "space_group": "Pnma", "share_of_atoms": 0.238, "formation_energy_eV_per_atom": -0.319, "structure_is_from": "the Materials Project"}], "energy_above_that_mixture_meV_per_atom": 67}, "notes_on_the_results": {"notes": ["Through its 8 S, Sr shares faces with 3 Sb, edges with 4 Sr and 1 Sb, and corners with 11 Sb. Through its 6 S, Sb1 shares faces with 2 Sr, edges with 4 Sb, and corners with 6 Sr and 2 Sb (Sb–S–Sb 84 to 109°). Through its 5 S, Sb2 shares a face with 1 Sr, edges with 1 Sr and 4 Sb, and corners with 5 Sr and 2 Sb (Sb–S–Sb 84 to 109°).", "The crystal lies 69 meV per atom above another structure of this formula, one built by analogy with a form of BaSb₂S₄, in space group P2_1/c. That structure has a formation energy of −0.966 eV per atom and 25.2 Å³ per atom, and is listed with 56 atoms in its primitive cell. On its own mesh of k-points, that structure's gap is 1.7 eV in r²SCAN+rVV10.", "No moments survive from a start with parallel spins.", "The band gap is indirect, from the zone-boundary point k = (0.5, 0.5, −0.5) to a point near k = (0.25, 0.42, −0.36). At their nearest, the two edges' k-points lie 0.18 Å⁻¹ apart. The least direct gap lies at a point near k = (0.35, 0.42, −0.41). Here k is in the reciprocal axes of the conventional cell."], "on_the_method": {"known_error": "On compounds with a large volume per atom in our tests, it missed measured formation enthalpies by 0.06 eV per atom and volumes by 1.7% on average. Its competing phases and elements may have used any of our builds. Put on one zero, their energies agreed within 0.13 meV per atom in nine of ten, but about one magnetic run in fifty ended in another state."}}, "run_times": {"relaxation_and_ground_state": ["The learned potential PET-MAD, first guess at the structure, which DFT may not use (14 atoms): 13 s on 4 vCPUs (Intel Xeon).", "r²SCAN+rVV10 single point, 2 runs (14 atoms, 3×3×3 k-mesh): 10 s and 18 s (spin-polarised) on 4 vCPUs (AMD EPYC).", "r²SCAN+rVV10 single point (14 atoms, 105 k-points): 9 s on 16 vCPUs (AMD EPYC).", "r²SCAN+rVV10 relaxation (14 atoms, 3×3×3 k-mesh, 9 steps): 16 s on 16 vCPUs (AMD EPYC).", "r²SCAN+rVV10 single point with band energies, 3 runs (14 atoms, 3×3×3 k-mesh): from 13 s (bands at 60 k-points) to 15 s (bands at 71 k-points) on 16 vCPUs (AMD EPYC), summing to 43 s.", "r²SCAN+rVV10+SOC single point with band energies (14 atoms, 3×3×3 k-mesh, bands at 13 k-points): 20 s on 16 vCPUs (AMD EPYC).", "Together these used 26 vCPU-minutes."]}}